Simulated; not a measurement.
{"formula": "AgAlO2", "space_group": "R-3m", "property": "elastic stiffness", "method": {"name": "r²SCAN, from the stresses under strains of about 1% with the atoms relaxed, at 0 K", "program": "dft", "known_error": "In our tests of r²SCAN on semiconductors and insulators without moments, the bulk modulus was typically 6% from the measured one (167 crystals), and the shear modulus 4%, mostly too high (57)."}, "notes": ["The constants are the independent ones, in Voigt's notation, with x along a and y in the plane of a and b.", "The first three moduli are a polycrystal's, as Hill's means of Reuss's and Voigt's bounds, and they give the sound speeds and the Debye temperature. The hydrostatic bulk modulus is a single crystal's, in the limit of zero pressure. The minimum conductivity is Cahill's estimate of what vibrations alone would carry in the same solid fully disordered, at high temperature, and isn't the crystal's.", "An elastically stable crystal can still have unstable vibrations.", "The remaining notes are on the crystal's structure and ground state.", "r²SCAN puts Cu's and Ag's filled d levels too high, so such a compound's gap is typically 0.8 to 1.5 eV too narrow, and can close."], "caution": "Some of these results are doubtful; see the notes after them.", "values": {"bulk_modulus_GPa": 174, "shear_modulus_GPa": 63.0, "young_modulus_GPa": 169, "poisson_ratio": 0.34, "elastically_stable": true, "elastic_constants_GPa": {"C11": 318, "C12": 90.7, "C13": 67.3, "C33": 509, "C44": 16.9, "C14": 2.3}, "density_g_per_cm3": 6.29, "hydrostatic_bulk_modulus_GPa": 172, "bulk_modulus_bounds_GPa": [172, 177], "shear_modulus_bounds_GPa": [35.3, 90.7], "universal_anisotropy_index": 7.9, "bulk_over_shear_modulus": 2.77, "young_moduli_along_x_y_z_GPa": [287, 287, 486], "linear_compressibilities_along_x_y_z_per_TPa": [2.22, 2.22, 1.38], "longitudinal_sound_speed_km_per_s": 6.41, "transverse_sound_speed_km_per_s": 3.16, "mean_sound_speed_km_per_s": 3.55, "debye_temperature_K": 475, "minimum_lattice_thermal_conductivity_W_per_m_K": 1.4}, "structure": {"cell": {"a": 2.88, "c": 18.39}, "sites": [["Ag", "3a", 0, 0, 0], ["Al", "3b", 0, 0, 0.5], ["O", "6c", 0, 0, 0.1148]], "relaxed_in": "r²SCAN", "starting_structure": "a calculated one from the Materials Cloud three-dimensional crystals database, as copied in the data set Massive Atomic Diversity"}, "ground_state": {"method": "r²SCAN", "program": "dft", "energy_above_hull_meV_per_atom": 0, "magnetic_order": "none"}, "notes_on_the_results": {"notes": ["The crystal is so anisotropic that its polycrystal's shear modulus, and what follows from that, is only a rough guide."]}, "run_times": {"this_property": ["r²SCAN relaxation in a fixed cell for the elastic constants, 4 runs (4 atoms, 400 k-points): from 5 s (3 steps) to 10 s (5 steps) on 4 vCPUs (AMD EPYC), summing to 30 s."]}}